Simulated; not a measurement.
{"formula": "Cs2RbNpO5", "space_group": "Immm", "property": "refractive index and optical absorption", "method": {"name": "r²SCAN with spin–orbit coupling, by independent particles, with the shift that would give HSE06's gap without the coupling, and without excitons, local fields or phonons", "program": "dft", "known_error": "In our tests it missed 15 measured gaps of compounds of Tl, Pb or Bi by 0.4 eV on average, mostly too low, and eight refractive indices were 4% too high."}, "notes": ["Each transition is smeared by 0.1 eV, which limits how well an onset is placed.", "The remaining notes are on the crystal's structure and ground state.", "Where empty 5f levels set the gap, that in r²SCAN can be far narrower than a hybrid functional's, and we haven't tested it against measurement.", "With spin–orbit coupling a gap in r²SCAN is usually too narrow, so it needn't be nearer the real one than the gap without."], "caution": "Some of these results are doubtful; see the notes after them.", "structure": {"cell": {"a": 4.362, "b": 6.491, "c": 13.701}, "sites": [["Cs", "4i", 0, 0, 0.2743], ["Rb", "2b", 0, 0.5, 0.5], ["Np", "2d", 0.5, 0, 0.5], ["O", "2c", 0.5, 0.5, 0], ["O", "8l", 0, 0.289, 0.1012]], "relaxed_in": "r²SCAN", "starting_structure": "a calculated one from the Alexandria database"}, "values": {"refractive_index_at_long_wavelengths": 1.86, "electronic_permittivity": 3.47, "refractive_index_at_589_nm": 1.92, "refractive_index_at_589_nm_by_polarisation": {"along a": 1.93, "along b": 1.9, "along c": 1.93}, "birefringence_at_long_wavelengths": 0.031, "birefringence_at_589_nm": 0.034, "abbe_number": null, "onset_of_direct_absorption_at_1_per_μm_eV": 2.84, "onset_above_band_gap_eV": 0.22, "onset_of_direct_absorption_at_10_per_μm_eV": 4.05, "direct_absorption_at_589_nm_per_μm": 0, "efficiency_of_an_ideal_solar_cell_0.5_μm_thick_by_direct_absorption_percent": 5.9}, "ground_state": {"method": "r²SCAN", "program": "dft", "energy_above_hull_meV_per_atom": 5, "magnetic_order": "none"}, "notes_on_the_results": {"notes": ["Every transition is moved up by 1.76 eV, which without the coupling would make the least direct gap 3.06 eV, as in HSE06. The coupling narrows r²SCAN's least direct gap by 0.35 eV, to 0.95 eV, which the shift makes 2.71 eV. It narrows r²SCAN's band gap by 0.41 eV, and the same change turns the 3.03 eV in HSE06 into 2.62 eV.", "Some polarisation reaches 1 per μm at 2.76 eV, and at 3.44 eV all of them do, a spread of 0.68 eV. By axis, it is first reached at 2.76 eV along a, 3.44 eV along b and 3.39 eV along c.", "Up to 10 eV, the mean ε₂, smoothed by 0.1 eV, has 6 peaks, of which the lowest in energy and the most prominent are 1.8 at 4.2 eV, 2.2 at 4.9 eV, 4.6 at 8.3 eV and 3.8 at 9.6 eV.", "The mean index rises by 0.0563 from 656 to 486 nm, for an Abbe number of 16.4, which doesn't count, since the crystal absorbs at or near those wavelengths.", "Sunlight (AM1.5G) offers 4.8 mA/cm² above the band gap of 2.62 eV, of which a film 500 nm thick on a mirror, with no reflection at its front, absorbs 2.8 by direct transitions. With only the radiative loss of a perfect absorber with that gap, a film's efficiency would be 5.9%. That is as uncertain as the absorption near the edge.", "Without the coupling, by the same functional and shift, absorption would reach 1 per μm at 3.95 eV, which is 0.92 eV above its band gap of 3.03 eV; the spread between polarisations would be 0.21 eV; the index at 589 nm would be 1.92; the Abbe number would be 20.8; a film's efficiency would be 0.6%.", "With an empty 5f shell, the real absorption can begin far under HSE06's gap. UO₃'s begins about 1 eV under it (Wei et al., Chem. Sci. 16, 6744, 2025), and uranyl salts absorb from 2.5 eV (Skrodzki et al., Sci. Rep. 8, 11629, 2018), though our HSE06 gives UO₂F₂ a gap of 5.0 eV. The shift exceeds the unshifted direct gap with the coupling, so the strength of the absorption near the edge is uncertain. r²SCAN misplaces the f levels of Np, so the transitions from or to them are unreliable.", "HSE06's own gap with the coupling is 2.51 eV, where this spectrum takes 2.62."]}, "run_times": {"this_property": ["r²SCAN single point (9 atoms, 48 k-points): 4 s on 4 vCPUs (AMD EPYC).", "HSE06 single point with band energies (9 atoms, 72 k-points, bands at 4 k-points): 69 s on 16 vCPUs (AMD EPYC).", "r²SCAN+SOC single point with band energies (9 atoms, 48 k-points, with a search for the band edges over many further k-points): 44 s on 16 vCPUs (AMD EPYC).", "r²SCAN+SOC single point with independent-particle optics (9 atoms, 243 k-points, 6,561-point k-mesh for the optics, 100 empty bands): 23 min on 32 vCPUs (Intel Xeon).", "r²SCAN single point with independent-particle optics (9 atoms, 243 k-points, 6,561-point k-mesh for the optics, 50 empty bands): 2.2 min on 16 vCPUs (AMD EPYC).", "r²SCAN single point with independent-particle optics (9 atoms, 96 k-points, 50 empty bands, k·p interpolation between the k-points): 2.4 min on 4 vCPUs (AMD EPYC).", "Together these used 13 vCPU-hours."]}}